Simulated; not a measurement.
{"formula": "NaLiFe2Cl8", "space_group": "I-4m2", "property": "effective masses", "method": {"name": "r²SCAN+U+rVV10 without spin–orbit coupling or phonons, as the bare bands' conductivity masses, averaged over each edge's carriers at 300 K", "program": "The DFT code and BoltzTraP2 26.3.1"}, "notes": ["A carrier's mass is the harmonic mean over directions.", "The distance to the next band is the least at one k-point, among the states within 0.1 eV of the edge.", "A density-of-states mass is that of one band with both spins which would hold as many carriers.", "The moments are held in their order, which a real crystal may have lost at 300 K. Another order, even of nearly the same energy, can halve or double a heavy mass.", "Values are capped at 50 mₑ. A heavier mass is only rough, and the interpolation's noise can make it far too light.", "These masses can depend strongly on the U, and with the same U two codes differed by a quarter in one of our tests. Real carriers in such a crystal may hop as small polarons, which are left out.", "Coordinates of k are in the reciprocal axes of the conventional cell.", "The remaining notes are on the crystal's structure and ground state.", "In our tests on five chlorides and bromides, the gap in r²SCAN with a U was up to 1.5 eV too narrow.", "r²SCAN+U+rVV10 can choose the wrong magnetic order, or give one to a crystal that really has none."], "caution": "Some of these results are doubtful; see the notes after them.", "values": {"electron_mass_mₑ": "over 50", "electron_masses_by_direction_mₑ": {"in the ab plane": "over 50", "along c": 42}, "electron_density_of_states_mass_mₑ": 18, "effective_density_of_conduction_states_at_300_K_per_cm3": 1.9e+21, "conduction_bottom_at": "Γ", "distance_to_the_next_conduction_band_of_its_spin_eV": 0.0, "distance_to_the_conduction_bottom_of_the_other_spin_eV": 0.09, "hole_mass_mₑ": 5.4, "hole_masses_by_direction_mₑ": {"in the ab plane": 6.4, "along c": 4.2}, "hole_density_of_states_mass_mₑ": 11, "effective_density_of_valence_states_at_300_K_per_cm3": 9.1e+20, "valence_top_at": "zone-boundary point k = (0.5, 0, 0.5)", "distance_to_the_next_valence_band_of_its_spin_eV": 0.0, "distance_to_the_valence_top_of_the_other_spin_eV": 0.04}, "structure": {"cell": {"a": 8.728, "c": 7.959}, "sites": [["Na", "2a", 0, 0, 0], ["Li", "2c", 0, 0.5, 0.25], ["Fe", "2b", 0, 0, 0.5], ["Fe", "2d", 0, 0.5, 0.75], ["Cl", "8i", 0.2015, 0, 0.6684], ["Cl", "8i", 0.3033, 0, 0.0777]], "relaxed_in": "r²SCAN+U+rVV10 (U = 2.5 eV on Fe)", "starting_structure": "a calculated one from the Alexandria database"}, "ground_state": {"method": "r²SCAN+U+rVV10", "program": "dft", "energy_above_hull_meV_per_atom": 68, "magnetic_order": "ferrimagnetic"}, "notes_on_the_results": {"notes": ["Electrons, whose edge lies at Γ: 57 mₑ in the ab plane and 41.8 along c, with a harmonic mean of 51. Their density-of-states mass, that of one band with both spins which would hold as many carriers as all their valleys do, is 17.8 mₑ. At the edge's own wavevector, the next band of its spin lies 0.04 eV higher. Among the states within 0.1 eV of the edge, that vertical distance falls to zero. The other spin's edge lies about 0.09 eV higher.", "The remaining notes are on the crystal's structure and ground state.", "Its opposed Fe moments are equal, as in an antiferromagnet, and it counts as ferrimagnetic only because no symmetry relates their sites."], "on_the_method": {"known_error": "We have no test on magnets or on bands as narrow as its electrons' and holes', whose masses depend strongly on the functional and the U, and whose real carriers often hop as small polarons."}}, "run_times": {"this_property": ["r²SCAN+U+rVV10 single point with band energies, 5 runs (12 atoms, 144 k-points, spin-polarised): from 25 s (bands at 27 k-points) to 2.7 min (bands at 267 k-points) on 16 vCPUs (Intel Xeon), summing to 6.9 min.", "BoltzTraP2, band interpolation and Boltzmann transport (12 atoms, 24 bands, 417 irreducible k-points): 11 s on 4 vCPUs (Intel Xeon).", "Together these used 1.8 vCPU-hours."]}}